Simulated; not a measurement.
{"film": "amorphous In–Zn oxide (In:Zn = 1:3)", "defect": "an added O₂ molecule", "series": "O₂ molecules in amorphous In–Zn oxide (In:Zn = 1:3), from site to site", "method": "Plane-wave PAW DFT in our DFT code, at the one k-point (¼, ¼, ¼) and at the film's own fixed lattice. r²SCAN found the structures, with the middle of a smooth cutoff at 330 eV in the searches and then at 540 eV. HSE06, DD-PBE0 and HISS are single points at those structures, at 510 eV. DD-PBE0 has 1/ε∞ = 0.252 of exact exchange, by the film's calculated ε∞, and HISS is a double range-separated hybrid. An even number of electrons was relaxed without spin, and then tested for a lower magnetic state in r²SCAN, but not in the hybrids. \"HSE06, relaxed\" is no single point, but has each structure converged again in HSE06. At each charge DFT relaxed starting structures about the site. Where a first round of those gave a form of the wanted sort, with an even number of electrons, a learned potential proposed more. The lowest form of that sort was taken, which needn't be the lowest in the cell. Where hops were searched, it then settled, step by step, into any lower minimum that it reaches with its charge kept, either over less than 0.2 eV or, if that minimum is no hop away, by a way no higher than its lowest hop. The film wasn't annealed about it. The two added O stay bonded: as a molecule at 0, a superoxide at −1 and a peroxide at −2. Unlike other even forms, the molecule was relaxed with spin, as a triplet, and has to keep at least 1.4 of its spin of 2 on its own atoms. Two separate added O may lie lower, and so may the charge −4, as two oxide ions. The first starts lay within about 3.5 Å of the chosen O, and were followed wherever they relaxed to. No dispersion correction was added, which would lower a molecule's energy in the film. Its turning and rattling are treated as harmonic vibrations, which is crude in a wide void. A formation energy has the Fermi level at the same method's conduction edge, counts O from ½O₂ at rest, and has Kumagai and Oba's correction for a charge's images. A level (q/q′) is the Fermi level at which those charges' lowest forms tie. Unless they say otherwise, levels are counted from the same method's conduction edge in the perfect cell, with its atoms at rest, so a positive one is in the band. The valence edge is that cell's highest filled level, and a level under it means that the holes would rather be in the band. Two charges' forms may lie at different places, and what is calculated from both then includes the energy of that move. The edges are from a 2×2×2 mesh through Γ. Electrons that spread over more than a quarter of the atoms are the band's, and give no value. Atoms' charges and spins, lengths and harmonic wavenumbers are r²SCAN's, the last with all but the defect's own atoms held. A free energy adds the ideal gases, those atoms' modes and an O₂'s spin states, less the chosen O's three modes for each O of the film that those atoms include or replace, and no other change in the film's vibrations or edges. To see whether the glass itself had relaxed, each of r²SCAN's forms was undone and relaxed, which can miss a gain. A form one hop away wasn't, and may include one. It's the end of a hop that was recorded, and others may end lower. In, Ga and Zn count as bonded to O, F or N within 2.65, 2.35 and 2.5 Å, and to Cl within 0.35 more. Two anions are bonded within 2.1 Å, or 2.3 with Cl. A metal's count of O leaves out an added O₂. Its bond to O is broken or made if it passes that length by 0.15 Å on both sides. Coordinates are in Å from the middle of the defect's anions, or from the O that has most of a lone hole, as are a form's distances to the chosen site and to other forms. The film's change leaves out any atom that is added or taken out, with its bonds.", "film's_making": "The film is modelled by 7 cubic, periodic and stoichiometric cells of 153 atoms, with no surface and no hydrogen of their own. A learned potential cooled each from a melt, at 30 K/ps from 1,900 to 700 K, at no pressure. Most compositions were cooled more slowly, but those like this one then tend to crystallise. 3 more of this film's cells were dropped for beginning to crystallise. r²SCAN relaxed the cells to zero pressure, though a cube keeps a shear stress of about 1 GPa, and aged them: it put a vacancy (neutral, and +2) or a proton at each O, or a hydride beside each metal atom, relaxed, undid that and relaxed again, and kept any form that was over 0.04 eV lower with no O–O or metal–metal bond. A wider search can still find lower ones. A sputtered or ALD film isn't made so, and its structure may differ.", "known_errors": "At 30 sites of ten such defects in three compositions, r²SCAN's search was repeated with up to twice the starts and other random shakes. Of their 55 forms, 51 kept their energy within 0.05 eV. The other four differed by 0.3 to 0.5 eV (20 to 35% of r²SCAN's mean gap), two each way, so a search can miss a lower form. In cells four times as large, relaxed again in r²SCAN at the lower cutoff and with no new search, 55 formation energies moved by 0.13 eV, and 39 levels by 0.12 (root mean squares; both about 9% of that gap). Those of charged added O, of two holes and of two trapped electrons moved by up to 0.5. At the same structures, 16 r²SCAN levels differed in VASP by 0.04 eV, and 47 formation energies by 0.08 (root mean squares; 3 and 6% of that gap). From each method's conduction edge, 27 two-electron levels of added O, and of N, F or Cl in an O's place, lay on average 0.60 eV higher in r²SCAN than in the RPA with G₀W₀'s edge, and 0.42 higher in HSE06 (20 and 14% of G₀W₀'s gap). DD-PBE0's and HISS's differed from the RPA's by 2 and 4% of it (root mean squares).", "lab_check": "No energy or level of this defect in an amorphous film was compared with a measurement, so those and their trends with composition are unchecked. We found no sound measured energy of a peroxide of In, Ga or Zn. In crystals, the enthalpies of making Li₂O₂, SrO₂ and BaO₂ from their metals' oxides and O₂ were compared with measured ones, at 298 K and with r²SCAN's harmonic modes. HSE06's were too high by 0.29 eV for each added O (a root mean square; 49% of their size), which misses our bar of 0.2 eV, DD-PBE0's by 49%, HISS's by 41% and r²SCAN's by 27%. HSE06's changes between metals were off by 17% of the measured changes, within our bar of 50%. HSE06's gap of amorphous InGaZnO₄ is 21% under measured ones, and DD-PBE0's and HISS's are 8 to 9% over.", "cell": {"atoms": "In18 Zn54 O81", "side_Å": 12.4, "film's_density_g/cm³": 6.03}, "site": "cell 5, site 95, an O that was chosen beside its cell's widest void", "cell's_gap_eV": {"r²SCAN": 1.01, "HSE06": 2.14, "DD-PBE0": 2.84, "HISS": 3.02, "HSE06, relaxed": 2.17}, "calculated_static_permittivity_in_the_correction": 13.3, "charges": [{"charge": "0", "starting_structures": "28, of which 4 shared their charge with a band, or had another spin on the molecule", "it_is": "a triplet O₂ molecule", "bonds": ["O–O at 1.226 Å"], "its_anions": [{"atom": "O", "its_metals_(and_how_many_O_each_has)": "none", "Bader_charge_e": -0.15, "spin": 0.8}, {"atom": "O", "its_metals_(and_how_many_O_each_has)": "Zn at 2.27 Å (4 O)", "Bader_charge_e": -0.11, "spin": 0.85}], "from_the_chosen_site_Å": 2.5, "film's_change": {"furthest_move": "O by 0.69 Å", "move_over_0.5_Å": "1 O and 1 Zn", "bonds_broken": "2 Zn–O", "bonds_made": "1 Zn–O"}, "atoms_within_3.5_Å_xyz": "O -0.23 0.49 0.30; O 0.23 -0.49 -0.30; O 0.91 0.67 -2.31; Zn -1.03 -2.37 -0.22; O -2.48 -0.83 -0.28; Zn -2.34 -0.15 1.64; O -0.89 -1.14 2.49; O 2.44 -0.12 1.53; Zn 0.94 -1.54 2.27; In 1.71 1.79 1.72; O 0.71 2.94 0.30; Zn 0.91 2.47 -1.59; O 0.80 -2.86 0.78; Zn -0.73 0.28 -3.15; Zn 2.26 -0.65 -2.55", "its_own_atoms'_wavenumbers_cm⁻¹": [1402, 274, 228, 164, 133, 99], "formation_energy_eV": {"r²SCAN": 0.87, "HSE06": 1.49, "DD-PBE0": 1.47, "HISS": 1.34, "HSE06, relaxed": 1.42}, "to_add_for_a_free_energy_eV": {"against": "0.2 bar of O₂", "100 °C": 0.64}}, {"charge": "−1", "starting_structures": "14", "it_is": "a superoxide ion", "bonds": ["O–O at 1.327 Å"], "its_anions": [{"atom": "O", "its_metals_(and_how_many_O_each_has)": "In at 2.35 Å (4 O)", "Bader_charge_e": -0.42, "spin": 0.44}, {"atom": "O", "its_metals_(and_how_many_O_each_has)": "Zn at 2.04 Å (3 O), Zn at 2.49 Å (4 O)", "Bader_charge_e": -0.4, "spin": 0.45}], "from_the_chosen_site_Å": 2.59, "film's_change": {"furthest_move": "O by 0.79 Å", "move_over_0.5_Å": "1 O", "bonds_made": "1 Zn–O"}, "atoms_within_3.5_Å_xyz": "O -0.21 0.59 0.23; O 0.21 -0.59 -0.23; Zn -1.20 -2.03 -0.53; Zn 0.82 -1.42 2.04; In 1.39 1.79 1.46; O 0.78 0.79 -2.49; O -0.99 -0.96 2.38; O 2.40 -0.01 1.42; Zn -2.38 0.03 1.45; O -2.70 -0.63 -0.43; O 0.81 -2.92 0.78; Zn 0.76 2.53 -1.69; O 0.51 3.16 0.15; Zn 2.08 -0.59 -2.55; Zn -0.88 0.37 -3.27", "its_own_atoms'_wavenumbers_cm⁻¹": [1142, 426, 295, 223, 187, 148], "highest_filled_Kohn–Sham_level,_where_it's_over_the_valence_edge_and_lies_at_the_defect,_from_the_conduction_edge_eV": {"r²SCAN": -0.67, "HSE06": -1.9, "DD-PBE0": -2.62, "HSE06, relaxed": -1.73}, "formation_energy_eV": {"r²SCAN": 0.28, "HSE06": 0.54, "DD-PBE0": 0.21, "HISS": -0.08, "HSE06, relaxed": 0.5}, "of_which_the_images'_correction_in_r²SCAN_eV": 0.11, "to_add_for_a_free_energy_eV": {"against": "0.2 bar of O₂", "100 °C": 0.7}}, {"charge": "−2", "starting_structures": "40", "it_is": "a peroxide ion", "bonds": ["O–O at 1.492 Å"], "its_anions": [{"atom": "O", "its_metals_(and_how_many_O_each_has)": "Zn at 1.98 Å (3 O), Zn at 2.09 Å (4 O), Zn at 2.15 Å (4 O)", "Bader_charge_e": -0.73}, {"atom": "O", "its_metals_(and_how_many_O_each_has)": "Zn at 1.91 Å (3 O), Zn at 2.08 Å (3 O)", "Bader_charge_e": -0.69}], "from_the_chosen_site_Å": 2.96, "film's_change": {"furthest_move": "O by 2.05 Å", "move_over_0.5_Å": "5 O, 2 Zn and 1 In", "bonds_broken": "1 In–O and 6 Zn–O", "bonds_made": "3 In–O and 4 Zn–O"}, "its_own_atoms'_wavenumbers_cm⁻¹": [847, 532, 479, 335, 289, 238], "highest_filled_Kohn–Sham_level,_where_it's_over_the_valence_edge_and_lies_at_the_defect,_from_the_conduction_edge_eV": {"r²SCAN": -0.57, "HSE06": -1.72, "DD-PBE0": -2.43, "HSE06, relaxed": -1.68}, "formation_energy_eV": {"r²SCAN": 0.26, "HSE06": 0.34, "DD-PBE0": -0.31, "HISS": -0.83, "HSE06, relaxed": 0.28}, "of_which_the_images'_correction_in_r²SCAN_eV": 0.35, "to_add_for_a_free_energy_eV": {"against": "0.2 bar of O₂"}}], "between_the_charges'_forms_in_r²SCAN_Å": {"0 and −1": 0.2, "0 and −2": 3.2, "−1 and −2": 3.2}, "levels_from_the_conduction_edge_eV": {"(0/−2)": {"r²SCAN": -0.3, "HSE06": -0.58, "DD-PBE0": -0.89, "HISS": -1.09, "HSE06, relaxed": -0.57}, "(0/−1)": {"r²SCAN": -0.59, "HSE06": -0.95, "DD-PBE0": -1.27, "HISS": -1.42, "HSE06, relaxed": -0.92}, "(−1/−2)": {"r²SCAN": -0.02, "HSE06": -0.2, "DD-PBE0": -0.52, "HISS": -0.76, "HSE06, relaxed": -0.23}}, "correlation_energy_U,_the_second_electron's_level_less_the_first's_eV": {"r²SCAN": 0.57, "HSE06": 0.75, "DD-PBE0": 0.75, "HISS": 0.66, "HSE06, relaxed": 0.69}, "stablest_of_these_charges_at_the_conduction_edge,_before_any_hop": {"r²SCAN": "−2", "HSE06": "−2", "DD-PBE0": "−2", "HISS": "−2", "HSE06, relaxed": "−2"}, "those_methods_agree_on_it": true, "notes": ["At charge −2, the film doesn't go back once the defect is undone, but in r²SCAN stays 0.22 eV over where it began."], "note_on_the_runs": "A run of rough relaxations has up to four, with the time of all and the steps of the longest.", "run_times": ["rough r²SCAN relaxations of a search, in our DFT code, 8 runs (153 to 155 atoms): 53 to 1,864 s each on 8 vCPUs (AMD EPYC, Intel Xeon).", "rough r²SCAN relaxations of a search, in our DFT code, 29 runs (153 to 155 atoms): 60 to 2,023 s each on 4 vCPUs (AMD EPYC, Intel Xeon).", "relaxations with a learned potential, and not DFT, 2 runs (155 atoms): 6 to 8 s each on one shared H100.", "r²SCAN relaxation and single point, in our DFT code (155 atoms): 512 s on 16 vCPUs (AMD EPYC).", "single points in HSE06, DD-PBE0, HISS, with the search for lower states, in our DFT code, 2 runs (155 atoms): 113 to 207 s each on one H100.", "HSE06 relaxation and single point, in our DFT code, 2 runs (155 atoms): 58 to 83 s each on one H100.", "r²SCAN force constants by finite differences, in our DFT code, 4 runs (153 to 155 atoms): 191 to 1,191 s each on 8 vCPUs (AMD EPYC, Intel Xeon).", "r²SCAN relaxation and single point, in our DFT code, 5 runs (153 to 155 atoms): 161 to 464 s each on 8 vCPUs (AMD EPYC, Intel Xeon).", "single points in HSE06, DD-PBE0, HISS, with the search for lower states, in our DFT code (155 atoms): 1,073 s on 16 vCPUs (AMD EPYC).", "HSE06 relaxation and single point, in our DFT code (155 atoms): 1,022 s on 16 vCPUs (Intel Xeon).", "the molecule O₂ in each method, in our DFT code (2 atoms): 72 s on one H200.", "single points in HSE06, DD-PBE0, HISS, with the search for lower states, in our DFT code (153 atoms): 40 s on one H200.", "HSE06 relaxation and single point, in our DFT code (153 atoms): 17 s on one H200.", "single points in r²SCAN, HSE06, DD-PBE0, HISS, with the search for lower states, in our DFT code (153 atoms): 93 s on one H200.", "single points in HSE06, with the search for lower states, in our DFT code (153 atoms): 32 s on one H200."]}